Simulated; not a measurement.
{"formula": "K2CoSnO4", "space_group": "I-4", "property": "refractive index and optical absorption", "method": {"name": "r²SCAN+U by independent particles, moved to HSE06's gap, without excitons, local fields, phonons or spin–orbit coupling", "program": "dft", "known_error": "We have no test on magnets, and in our tests on 54 other crystals with direct gaps over 1.2 eV, it missed the refractive index measured below the gap by 3% on average."}, "notes": ["In a magnet one shift for all transitions is crude, and those within an ion's own shell, which colour many such crystals, are missing.", "The onsets share the error of HSE06's gap. In our tests on 44 magnetic insulators of 3d metals, HSE06 missed the measured gap, mostly an edge of absorption, by 0.7 eV on average, and was usually too wide.", "The remaining notes are on the crystal's structure and ground state.", "In our tests on oxides, the gap in r²SCAN with a U missed measured ones by 0.5 eV on average, and was about as often too wide as too narrow.", "r²SCAN+U can choose the wrong magnetic order, or give one to a crystal that really has none."], "structure": {"cell": {"a": 5.931, "c": 7.477}, "sites": [["K", "2a", 0, 0, 0], ["K", "2c", 0, 0.5, 0.25], ["Co", "2b", 0, 0, 0.5], ["Sn", "2d", 0, 0.5, 0.75], ["O", "8g", 0.151, 0.2601, 0.6136]], "relaxed_in": "r²SCAN+U (U = 2.3 eV on Co)", "starting_structure": "a calculated one from the Alexandria database"}, "values": {"refractive_index_at_long_wavelengths": 1.79, "electronic_permittivity": 3.2, "refractive_index_at_589_nm": 1.84, "refractive_index_at_589_nm_by_polarisation": {"across c": 1.85, "along c": 1.82}, "birefringence_at_long_wavelengths": 0.035, "birefringence_at_589_nm": 0.026, "abbe_number": null, "onset_of_direct_absorption_at_1_per_μm_eV": 2.96, "onset_above_band_gap_eV": 0.51, "onset_of_direct_absorption_at_10_per_μm_eV": 4.38, "direct_absorption_at_589_nm_per_μm": 0, "efficiency_of_an_ideal_solar_cell_0.5_μm_thick_by_direct_absorption_percent": 4.4}, "ground_state": {"method": "r²SCAN+U", "program": "dft", "energy_above_hull_meV_per_atom": 46, "magnetic_order": "ferromagnetic"}, "notes_on_the_results": {"notes": ["Every transition is moved up by 0.92 eV, which makes the least direct gap 2.78 eV, as in HSE06. The band gap in HSE06 is 2.44 eV, and without a phonon or the flip of a spin nothing is absorbed between the two.", "The transition across r²SCAN+U's least direct gap, at Γ, is allowed: its Kane energy 2|p|²/m is 1.01 eV, as a mean over polarisations (0.00 across c and 3.0 along c).", "Some polarisation reaches 1 per μm at 2.80 eV, and at 3.49 eV all of them do, a spread of 0.69 eV. By axis, it is first reached at 3.49 eV across c and 2.80 eV along c.", "Up to 10 eV, the mean ε₂, smoothed by 0.1 eV, has peaks of 2.7 at 7.0 eV, 2.3 at 7.4 eV and 2.9 at 9.1 eV.", "The mean index rises by 0.0479 from 656 to 486 nm, for an Abbe number of 17.5, which doesn't count, since with the flip of a spin the crystal could absorb some of that light across its band gap.", "Sunlight (AM1.5G) offers 6.9 mA/cm² above the band gap of 2.44 eV, of which a film 500 nm thick on a mirror, with no reflection at its front, absorbs 2.3 by direct transitions. With only the radiative loss of a perfect absorber with that gap, a film's efficiency would be 4.4%.", "The remaining notes are on the crystal's structure and ground state.", "The crystal lies 46 meV per atom above another structure of this formula, one from our own calculations in space group C2/m."]}, "run_times": {"this_property": ["HSE06 single point (8 atoms, 4×4×4 k-mesh, spin-polarised): 25 s on 16 vCPUs (Intel Xeon).", "r²SCAN+U single point with independent-particle optics (8 atoms, 8×8×8 k-mesh, 71 bands, k·p interpolation between the k-points, spin-polarised): 4.1 min on 4 vCPUs (Intel Xeon).", "r²SCAN+U single point with independent-particle optics (8 atoms, 8×8×8 k-mesh, 1 k-point for the optics, 18 empty bands, spin-polarised): 36 s on 16 vCPUs (Intel Xeon).", "Together these used 33 vCPU-minutes."]}}